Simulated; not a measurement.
{"formula": "Pd6SnTe2", "space_group": "I4mm", "property": "band gap", "method": {"name": "HSE06, without phonons or spin–orbit coupling, but for the values that name the coupling", "program": "dft", "known_error": "In our tests HSE06 closed several narrow gaps, of up to 0.3 eV, and an optical one of 0.75 eV. A zero can also be false where the real crystal has a lower symmetry."}, "notes": ["The calculation keeps the crystal's symmetry, so it could miss a gap that needs orbitals or charges to order, or atoms to pair."], "values": {"band_gap_eV": 0.0, "band_gap_with_spin_orbit_eV": 0.0}, "structure": {"cell": {"a": 4.051, "c": 20.812}, "sites": [["Pd", "2a", 0, 0, 0], ["Pd", "2a", 0, 0, 0.3009], ["Pd", "4b", 0, 0.5, 0.094], ["Pd", "4b", 0, 0.5, 0.4053], ["Sn", "2a", 0, 0, 0.4981], ["Te", "2a", 0, 0, 0.1752], ["Te", "2a", 0, 0, 0.8169]], "relaxed_in": "r²SCAN", "starting_structure": "a calculated one from the Alexandria database"}, "ground_state": {"method": "r²SCAN", "program": "dft", "energy_above_hull_meV_per_atom": 16, "band_gap_eV": 0.0, "band_gap_with_spin_orbit_eV": 0.0, "magnetic_order": "none"}, "notes_on_the_results": {"notes": ["When HSE06 is made self-consistent with spin–orbit coupling, there is still no gap."]}, "run_times": {"this_property": ["HSE06 single point with band energies (9 atoms, 147 k-points, bands at 9 k-points): 55 s on 16 vCPUs (AMD EPYC).", "HSE06 single point (9 atoms, 147 k-points): 31 s on 16 vCPUs (AMD EPYC).", "r²SCAN+SOC single point with band energies (9 atoms, 144 k-points, with a search for the band edges over many further k-points): 25 s on 16 vCPUs (AMD EPYC).", "HSE06+SOC single point with band energies (9 atoms, 147 k-points, bands at 3 k-points): 3.6 min on 32 vCPUs (AMD EPYC).", "Together these used 2.4 vCPU-hours."]}}